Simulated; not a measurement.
{"formula": "Zr2TiInN", "space_group": "P4/mmm", "property": "surface energy and work function", "of": {"face": "(0 0 1)", "terminations": ["TiIn, with Zr2N at 2.04 Å beneath it as cut", "Zr2N, with TiIn at 2.04 Å beneath it as cut"]}, "method": {"name": "r²SCAN on a slab", "program": "dft", "known_error": "In our r²SCAN tests on four faces of Fe and Ni, work functions were 0.25 to 1.0 eV too low, and Fe's mean surface energy matched measurement; other magnets' are untested."}, "notes": ["The slab was started in the crystal's magnetic order, and no other was tried at the face.", "The surface stress is rough: in our test on one face of a metal, it went from 0.8 to 1.9 N/m with the mesh and the thickness.", "The moments are sizes, for each element's outermost atoms, however deep those lie. Each is within a sphere whose radius is about 0.4 of its atom's shortest bond, so a change in that bond at the face changes the value by that alone.", "The cut breaks 19.0 Zr–In (3.07 Å), 19.0 Zr–Ti (3.07 Å) and 4.8 Ti–N (2.04 Å) bonds per nm², for the two new faces together.", "The slab's two sides differ, so its energy and stress are their means, and any pair of numbers is in the order of the terminations.", "The slab is bare and stoichiometric. A learned potential (PET-OMat) chose its cut and starting positions, from which r²SCAN relaxed it, with its middle held. A reconstruction may have been missed, and no other thickness was tried.", "The remaining notes are on the crystal's structure and ground state.", "r²SCAN can give a metal moments that are too large, or that the real one lacks, and can choose the wrong order."], "caution": "Some of these results are doubtful; see the notes after them.", "values": {"mean_surface_energy_J_per_m2": 1.79, "work_function_eV": [3.76, 3.38], "mean_tensile_surface_stress_averaged_over_directions_N_per_m": 3.0, "outer_atoms_move_out_from_slab_middle_A": [{"Ti": -0.1, "In": 0.08}, {"Zr": -0.1, "N": 0.13}], "moment_within_spheres_of_topmost_atoms_μB": [{"Ti": 0.71}, {"Ti": 0.48}], "their_moment_within_spheres_in_the_crystal_μB": [{"Ti": 0.48}, {"Ti": 0.48}]}, "structure": {"cell": {"a": 4.586, "c": 4.084}, "sites": [["Zr", "2e", 0, 0.5, 0.5], ["Ti", "1a", 0, 0, 0], ["In", "1c", 0.5, 0.5, 0], ["N", "1b", 0, 0, 0.5]], "relaxed_in": "r²SCAN", "starting_structure": "a calculated one from the Alexandria database", "slab": {"atoms": 20, "thickness_A": 16.3, "surface_cell": {"a": 4.59, "b": 4.59, "gamma": 90.0}}}, "ground_state": {"method": "r²SCAN", "program": "dft", "energy_above_hull_meV_per_atom": 37, "magnetic_order": "antiferromagnetic"}, "notes_on_the_results": {"notes": ["Those differ slightly, which adds to the error of any difference between the runs, and can by itself fail a check."]}, "run_times": {"this_property": ["The learned potential PET-OMat, first guess at the structure, which DFT may not use (10 atoms): 9 s on 4 vCPUs (AMD EPYC).", "The learned potential PET-OMat, screening and relaxations of candidate slabs, 3 runs (at most 96 atoms): from 35 s (1 face) to 3.5 min (12 faces) on 16 vCPUs, summing to 4.7 min.", "r²SCAN relaxation in a fixed cell (30 atoms, 40 k-points, spin-polarised, cell with vacuum, 4 steps): 6.4 min on 16 vCPUs (Intel Xeon).", "r²SCAN single point, 7 runs (spin-polarised): from 36 s (10 atoms, 1,152 k-points) to 4.0 min (40 atoms, 63 k-points, cell with vacuum) on 16 vCPUs (Intel Xeon), summing to 13 min.", "r²SCAN relaxation in a fixed cell, 3 runs (spin-polarised, cell with vacuum): from 63 s (20 atoms, 64 k-points, 5 steps) to 4.8 min (40 atoms, 30 k-points, 6 steps) on 16 vCPUs (Intel Xeon), summing to 9.4 min.", "Together these used 8.9 vCPU-hours.", "These runs were for 4 cuts of its faces together."]}}